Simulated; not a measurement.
{"formula": "CaBi2", "space_group": "Cmcm", "property": "surface energy and work function", "of": {"face": "(1 1 0)", "termination": "Ca, with Bi at 0.72 Å beneath it as cut"}, "method": {"name": "r²SCAN+rVV10 on a slab", "program": "dft", "known_error": "In our r²SCAN tests, work functions were 0.2 eV too low on average and up to 0.7 (37 faces of 16 crystals), and five elements' mean surface energies within 21% of measurement; compounds' are untested."}, "notes": ["The surface stress is rough: in our test on one face of a metal, it went from 0.8 to 1.9 N/m with the mesh and the thickness.", "The cut breaks 19.9 Ca–Bi (3.33 to 3.69 Å) and 5.0 Bi–Bi (3.28 Å) bonds per nm², for the two new faces together.", "The slab is bare and stoichiometric. A learned potential (PET-OMat) chose its cut and starting positions, from which r²SCAN+rVV10 relaxed it. A reconstruction may have been missed, and no other thickness was tried.", "The values leave out spin–orbit coupling."], "values": {"surface_energy_J_per_m2": 0.67, "work_function_eV": 2.94, "tensile_surface_stress_averaged_over_directions_N_per_m": 0.5, "outer_atoms_move_out_from_slab_middle_A": {"Ca": -0.31}}, "structure": {"cell": {"a": 4.734, "b": 17.195, "c": 4.503}, "sites": [["Ca", "4c", 0, 0.1003, 0.25], ["Bi", "4c", 0, 0.4359, 0.25], ["Bi", "4c", 0, 0.7418, 0.25]], "relaxed_in": "r²SCAN+rVV10", "starting_structure": "a measured one from the Crystallography Open Database", "slab": {"atoms": 18, "thickness_A": 13.7, "surface_cell": {"a": 4.5, "b": 8.92, "gamma": 90.0}}}, "ground_state": {"method": "r²SCAN+rVV10", "program": "dft", "energy_above_hull_meV_per_atom": 0, "magnetic_order": "none"}, "notes_on_the_results": {"notes": ["The remaining notes are on the crystal's structure and ground state.", "An estimate puts this formula's other structure higher. It rests on a stored DFT result in the DFT code's r²SCAN, shifted by a fit to the scale of the DFT code's r²SCAN+rVV10. Only the shift depends on a structure that a learned potential relaxed."]}, "run_times": {"this_property": ["The learned potential PET-OMat, first guess at the structure, which DFT may not use (6 atoms): 9 s on 4 vCPUs (Intel Xeon).", "The learned potential PET-OMat, screening and relaxations of candidate slabs, 4 runs (at most 112 atoms): from 30 s (1 face) to 2.6 min (13 faces) on 16 vCPUs, summing to 4.3 min.", "r²SCAN+rVV10 relaxation in a fixed cell, 3 runs (cell with vacuum): from 37 s (18 atoms, 40 k-points, 7 steps) to 79 s (24 atoms, 32 k-points, 7 steps) on 16 vCPUs (AMD EPYC), summing to 2.8 min.", "r²SCAN+rVV10 single point, 6 runs: from 18 s (6 atoms, 1,152 k-points) to 71 s (24 atoms, 72 k-points, cell with vacuum) on 16 vCPUs (AMD EPYC), summing to 3.4 min.", "Together these used 2.8 vCPU-hours.", "These runs were for 3 cuts of its faces together."]}}